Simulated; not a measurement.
{"formula": "NaHfVSe4", "space_group": "Cm", "property": "orbital make-up of the electronic states", "method": {"name": "r²SCAN+rVV10, with Löwdin's projections of the states", "program": "our DFT code", "known_error": "In our tests on 61 crystals, our DFT code and VASP agreed within 0.05 eV on a centre and 1 point on a share nine times in ten, but another choice of orbitals often changes a share by 10 to 60% of itself, and typically moves a centre by 0.1 eV, or by 0.3 for an early metal's d and 0.7 for a metal's p."}, "notes": ["Our DFT code projects the states on free atoms' orbitals, made orthogonal by Löwdin's method, and our own script averages over energy, so counts and shares are approximate.", "A shell's centre is the mean energy of the middle 80% of its filled states, over all its element's atoms, and its marks are the means around their 10% and 90% points. Its count includes its share of the bonds, so a formally empty shell has one too.", "Energies are from the valence-band top, and states are counted down to −17 eV. A shell may have gaps between its marks, so its centre is a mean and needn't be a level. Weight in a distant band can pull a mark far out, and the centre too.", "The shares of the highest filled and the lowest empty state are means over any states that are degenerate with them. Those within 0.3 eV can differ, since a flatter band nearby can outweigh that state.", "The rest of the states lies in shells that aren't named, such as most elements' outer s, or in no orbital, as between the atoms. Most metals' empty p shells aren't projected on, so their neighbours' counts and shares take in part of that weight.", "These states are calculated without spin–orbit coupling, which would split Hf 5d and Se 4p, and could mix or swap the make-up of the band edges.", "The remaining notes are on the crystal's structure and ground state.", "The ground state's two gaps alone don't show whether spin–orbit coupling has inverted the bands.", "r²SCAN+rVV10 can choose the wrong magnetic order, or give one to a crystal that really has none."], "caution": "The crystal's structure or ground state is in some doubt; see the notes after the results.", "structure": {"cell": {"a": 14.484, "b": 3.716, "c": 6.393, "beta": 97.04}, "sites": [["Na", "2a", 0, 0, 0], ["Hf", "2a", 0.2511, 0, 0.4094], ["V", "2a", 0.749, 0, 0.8924], ["Se", "2a", 0.1438, 0, 0.712], ["Se", "2a", 0.3518, 0, 0.0846], ["Se", "2a", 0.6444, 0, 0.1997], ["Se", "2a", 0.8599, 0, 0.599]], "relaxed_in": "r²SCAN+rVV10", "starting_structure": "a calculated one, made by putting other elements into a structure from the Materials Project or the Crystallography Open Database and relaxing it with the learned potential PET-OMat"}, "values": {"filled_shells": {"Hf 5d": {"electrons_per_atom": 2.7, "centre_eV": null, "lower_mark_eV": null, "upper_mark_eV": -1.7}, "V 3d": {"electrons_per_atom": 3.6, "centre_eV": -1.65, "lower_mark_eV": -4.2, "upper_mark_eV": -0.3}, "Se 4p": {"electrons_per_atom": 4.7, "centre_eV": -2.76, "lower_mark_eV": -4.4, "upper_mark_eV": -1.1}}, "shares_within_0.3_eV_of_the_valence_band_top_percent": {"V 3d": 51, "Se 4p": 43, "Hf 5d": 3, "the rest": 2}, "shares_within_0.3_eV_of_the_conduction_band_bottom_percent": {"V 3d": 71, "Se 4p": 23, "Hf 5d": 3, "the rest": 3}, "shares_of_the_highest_filled_state_percent": {"Se 4p": 95, "V 3d": 3, "the rest": 2}, "shares_of_the_lowest_empty_state_percent": {"V 3d": 79, "Se 4p": 14, "Hf 5d": 2, "the rest": 5}}, "ground_state": {"method": "r²SCAN+rVV10", "program": "our DFT code", "energy_above_hull_meV_per_atom": 35, "magnetic_order": "antiferromagnetic"}, "notes_on_the_results": {"notes": ["Part of Hf 5d lies far down, among the s bands, which pull its lower mark down to −11.1 eV, and can pull its centre too, which comes out at −3.82 eV, so neither is given as a value.", "The remaining notes are on the crystal's structure and ground state.", "Calculated moments can open a gap as narrow as this crystal's in one that is really a metal, as r²SCAN's do in TaSe₂, though a real gap may also be wider."]}, "run_times": {"this_property": ["Our DFT code, r²SCAN+rVV10 single point with density of states (14 atoms, 8×8×8 k-mesh, 16×16×16 k-mesh for the density of states, spin-polarised): 24 min on 16 vCPUs (Intel Xeon)."]}}